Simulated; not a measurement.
{"formula": "AgCu2PS4", "space_group": "I-42m", "property": "point defect", "of": {"defect": "interstitial Cu"}, "method": {"name": "HSE06 supercell at one k-point, with the atoms held where r²SCAN left them after a search in PBEsol, and corrected for its size", "program": "VASP 6.6.1, with our DFT code for the band gap and the permittivities, and pydefect 0.10.1 for the correction"}, "notes": ["Charges from +3 to −1 were calculated, in a supercell of 48 atoms whose images lie 10.0 Å apart. There, at one mean-value k-point, away from Γ, VASP relaxed ten defect structures with PBEsol, and then, with r²SCAN, the best at each charge that the defect held. A relaxation stops, often at its first step in the second functional, once it is predicted to gain under 4 meV more in the first or 8 meV in the second, and that gain is counted. One that runs out of steps may have up to 50 meV left. The size correction (after Kumagai and Oba) uses a static permittivity of 9.8 to 10.0 by axis.", "Where Cu has a partly filled d or f shell, its levels are less sure, since its structures and spins come from semilocal functionals, and a hybrid too can misplace such a shell.", "Only its likeliest places were calculated, so a lower one may have been missed. Only the nearest neighbours are listed, so longer bonds may be left out.", "The remaining notes are on the crystal's structure and ground state.", "r²SCAN puts Cu's and Ag's filled d levels too high, so such a compound's gap is typically 0.6 to 1.1 eV too narrow, and can close."], "caution": "Some of these results are doubtful; see the notes after them.", "values": {"host_band_gap_eV": 2.53, "stable_charges": [1, -1], "transition_levels": [{"charges": "+1/-1", "above_valence_band_eV": 1.98, "below_conduction_band_eV": 0.56}]}, "structure": {"cell": {"a": 5.503, "c": 9.73}, "sites": [["Ag", "2a", 0, 0, 0], ["Cu", "4d", 0, 0.5, 0.25], ["P", "2b", 0, 0, 0.5], ["S", "8i", 0.2139, 0.2139, 0.3722]], "relaxed_in": "r²SCAN", "starting_structure": "a calculated one from the Alexandria database"}, "ground_state": {"method": "r²SCAN", "program": "our DFT code", "energy_above_hull_meV_per_atom": 0, "magnetic_order": "none"}, "notes_on_the_results": {"notes": ["VASP then ran HSE06 on three of the defect's structures and on the perfect cell, with the atoms held. Those are the states that were stable in r²SCAN or might become so, with any other spin that lay lowest in PBEsol but that neither of the two could hold, and the hybrid hasn't tested any other charge. The valence-band top is the perfect cell's highest level, moved by r²SCAN's step from its k-point to the true top, and the gap of 2.5 eV is HSE06's by our DFT code.", "As the Fermi level rises through the gap, the defect's charge goes from +1 to −1. (+1/−1) lies 1.98 eV above the valence-band top and 0.56 eV below the conduction-band bottom. It takes more than one electron at once (negative U), and there the charge 0 lies 0.15 eV higher.", "Counting from the valence-band top, the study from r²SCAN's energies, in the same gap, has (+1/−1) at 1.89 eV.", "At a charge of +1, it has 4 S at 2.37 Å, 2 Cu at 2.53 Å, 2 Ag at 2.78 Å and 1 P at 2.88 Å. At a charge of −1, it has 1 P at 2.22 Å, 2 S at 2.38 Å, 2 Cu at 2.51 Å and 2 Ag at 2.73 Å.", "HSE06 often makes so wide a gap too narrow, by a few tenths of an eV or, in the widest, by over 2 eV, so levels may lie further from one edge or both than is given, and one just inside the true gap may be missed.", "Another form of this crystal is 2 meV per atom lower, so this one may be unstable to a distortion that this supercell can't hold."], "on_the_method": {"known_error": "This sort of defect wasn't checked systematically, but donors' levels deeper than 0.1 eV were 0.3 eV from measured ones on average, and anion vacancies' 0.5 eV."}}, "run_times": {"this_property": ["Our DFT code, r²SCAN single point (8 atoms, 75 k-points): 4 s on 4 vCPUs (AMD EPYC).", "Our DFT code, HSE06 single point with band energies (8 atoms, 75 k-points, bands at 3 k-points): 39 s on 16 vCPUs (AMD EPYC).", "Our DFT code, r²SCAN single point with band energies (8 atoms, 147 k-points, bands at 4 k-points): 10 s on 4 vCPUs (AMD EPYC).", "Our DFT code, r²SCAN DFPT Γ-point phonons, permittivity and Born charges with their ground state (8 atoms, 5×5×5 k-mesh, further k-points of its own for the field's response): 34 s on 16 vCPUs (AMD EPYC).", "pydefect, finite-size charge corrections, 15 runs: 1 to 3 s each on 4 vCPUs (AMD EPYC), summing to 39 s.", "Its runs, timed or not, include those on the perfect crystal, and the semilocal search for the defect's structures."]}}